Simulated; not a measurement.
{"formula": "SrPtGe", "space_group": "P2_13", "property": "dilute substitutional solute", "of": {"solute": "P"}, "method": {"name": "r²SCAN supercell, relaxed in a fixed cell and corrected for its strain", "program": "dft", "known_error": "In pure non-magnetic metals, plain r²SCAN missed 22 measured heats of solution by 0.13 eV on average and up to 0.5, 32 changes of volume by 0.6 Å³ and up to 3.8, with transition metals' the worst, and 18 bindings with a vacancy by 0.07 eV and up to 0.2, and all three heats at saturation were 0.3 to 0.7 eV too high; no compound was checked."}, "notes": ["One atom of P took the place of one of Ge or Pt or Sr in a supercell of 48 atoms that repeats every 11.5 Å, and the atoms were relaxed in the fixed cell. Each of three unlike sites was calculated.", "The values leave out spin–orbit coupling."], "caution": "Some of these results are doubtful; see the notes after them.", "values": {"replaces": "Ge", "heat_of_solution_from_its_element_eV": -2.0, "chemical_potential_of_the_replaced_atom_for_that_heat_from_its_element_eV": -1.19, "heat_of_solution_at_saturation_eV": -0.02, "change_of_volume_Å3_per_solute_atom": -7.6}, "structure": {"cell": {"a": 6.627}, "sites": [["Sr", "4a", 0.1176, 0.1176, 0.1176], ["Pt", "4a", 0.8336, 0.8336, 0.8336], ["Ge", "4a", 0.4156, 0.4156, 0.4156]], "relaxed_in": "r²SCAN", "starting_structure": "a calculated one from the Materials Project"}, "ground_state": {"method": "r²SCAN", "program": "dft", "energy_above_hull_meV_per_atom": 0, "magnetic_order": "none"}, "notes_on_the_results": {"notes": ["Its heat of solution on Ge is −2.00 eV, counted from black P (space group Cmce; measured enthalpies usually start from red P or else from white P, which lies higher), so dissolving it gives off heat. That is for the growth of the host that favours the solute most, with a chemical potential, counted from the element at 0 K, of −1.19 eV for Ge, in equilibrium with solid SrPt (structure by analogy). The heat would be −0.18 eV on Pt and 2.16 eV on Sr, in the growth that favours each. So those differences needn't be site preferences. The P prefers the site of Ge to that of Pt by 2.00 eV where the host is grown poorest in Ge, the site of Ge to that of Pt by 1.58 eV where it is poorest in Pt, and the site of Ge to that of Pt by 1.23 eV where it is poorest in Sr. At saturation the heat on Ge is −0.02 eV, with chemical potentials, counted from the elements at 0 K, of −0.97 eV for P and −0.17 eV for Ge, in equilibrium with solid SrPtP (structure by analogy). That heat depends on how stable solid SrPtP really is, for which only a predicted structure was used. With little or no cost even then, it may dissolve far beyond the dilute limit, or form a compound that isn't listed.", "With the P on Ge, relaxing moves the nearest atoms: 3 Pt by 0.12 Å inwards. The P ends 0.06 Å off the site, and as nearest neighbours has 3 Pt at 2.29 Å. By the cell's stress and the host's bulk modulus, each atom of P would shrink the crystal by 7.6 Å³, or 31% of a mean atom's volume. This state has no moments, and no run started with one on the solute.", "On Pt the P would change the volume by −2.4 Å³, and has 3 Ge at 2.44 Å. On Sr it would change the volume by −5.7 Å³, ends 1.18 Å off the site, and has 3 Pt at 2.46 to 2.50 Å and 1 Ge at 2.88 Å.", "No site between the atoms was calculated. Each cell was relaxed again after the P had been pushed 0.3 Å off its place, so that no symmetry could hold it. That lowered the cell's energy by 0.47 eV for the lone P on Sr, and the results above are for that form. A lower form may still have been missed. Zero-point motion and the entropy of vibrations are left out."]}, "run_times": {"this_property": ["Choice of a supercell: 2 s on 16 vCPUs (AMD EPYC).", "r²SCAN single point, 3 runs (12 atoms, 500 k-points): 26 to 28 s each on 4 vCPUs (AMD EPYC), summing to 82 s.", "r²SCAN single point, 8 runs (48 atoms): from 54 s (3×3×3 k-mesh, spin-polarised) to 4.3 min (5×5×5 k-mesh) on 16 vCPUs (AMD EPYC), summing to 15 min.", "r²SCAN relaxation in a fixed cell, 10 runs (48 atoms, 3×3×3 k-mesh): from 41 s (4 steps) to 2.7 min (8 steps) on 16 vCPUs (AMD EPYC), summing to 14 min.", "Together these used 7.9 vCPU-hours.", "Its runs, timed or not, include those on the perfect crystal, but not any shared ones behind its elements' energies and its competing phases."]}}